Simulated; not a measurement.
{"formula": "Rb2Li2PuSe4", "space_group": "C2/m", "property": "refractive index and optical absorption", "method": {"name": "r²SCAN+rVV10 by independent particles, moved to HSE06's gap, without excitons, local fields, phonons or spin–orbit coupling", "program": "dft", "known_error": "We have no test on magnets, and in our tests on 54 other crystals with direct gaps over 1.2 eV, it missed the refractive index measured below the gap by 3% on average."}, "notes": ["Spin–orbit coupling, which is left out, splits a partly filled f shell, and may change the gap and this spectrum markedly.", "The onsets share the error of HSE06's gap. We have no test on such magnets, and in our tests on four magnetic dioxides of actinides HSE06 missed the measured gap by 0.3 eV on average.", "The remaining notes are on the crystal's structure and ground state.", "A partly filled 5f shell has several states in r²SCAN, and a calculation can end in one that is up to 0.1 eV per atom above the lowest, with another gap and another ranking of the magnetic orders.", "r²SCAN puts the filled 5f levels of plutonium too high and the empty ones too low, so the real gap may be much wider than r²SCAN's.", "With spin–orbit coupling a gap in r²SCAN+rVV10 is usually too narrow, so it needn't be nearer the real one than the gap without.", "r²SCAN+rVV10 can choose the wrong magnetic order, or give one to a crystal that really has none."], "caution": "Some of these results are doubtful; see the notes after them.", "values": {"refractive_index_at_long_wavelengths": 2.32, "electronic_permittivity": 5.37, "refractive_index_at_589_nm": 2.58, "refractive_index_at_589_nm_by_polarisation": {"at 20° from c": 2.42, "at 39° from a": 2.6, "along b": 2.73}, "birefringence_at_long_wavelengths": 0.263, "birefringence_at_589_nm": 0.315, "abbe_number": null, "onset_of_direct_absorption_at_1_per_μm_eV": 1.65, "onset_above_band_gap_eV": 0.24, "onset_of_direct_absorption_at_10_per_μm_eV": 2.17, "direct_absorption_at_589_nm_per_μm": 6.5, "efficiency_of_an_ideal_solar_cell_0.5_μm_thick_by_direct_absorption_percent": 24.1}, "structure": {"cell": {"a": 15.385, "b": 4.262, "c": 7.874, "beta": 109.5}, "sites": [["Rb", "4i", 0.1379, 0, 0.5624], ["Li", "4i", 0.3175, 0, 0.0089], ["Pu", "2a", 0, 0, 0], ["Se", "4i", 0.1937, 0, 0.1678], ["Se", "4i", 0.4833, 0, 0.229]], "relaxed_in": "r²SCAN+rVV10", "starting_structure": "a calculated one from the Alexandria database"}, "ground_state": {"method": "r²SCAN+rVV10", "program": "dft", "energy_above_hull_meV_per_atom": 0, "magnetic_order": "antiferromagnetic", "kind_of_order_is_decided_in_this_method": false}, "notes_on_the_results": {"notes": ["Every transition is moved up by 0.91 eV, which makes the least direct gap 1.65 eV, as in HSE06. The band gap in HSE06 is 1.41 eV, and without phonons nothing is absorbed between the two.", "The transition across r²SCAN+rVV10's least direct gap is weak: its Kane energy 2|p|²/m is 0.03 eV, as a mean over polarisations. No transition at that point up to 3.0 eV higher has a mean Kane energy of 1 eV.", "Some polarisation reaches 1 per μm at 1.65 eV, and at 1.91 eV all of them do, a spread of 0.26 eV. The first polarisation lies along b and the last at 10° from c, 90° apart.", "Up to 9 eV, the mean ε₂, smoothed by 0.1 eV, has peaks of 3.2 at 2.6 eV, 4.1 at 5.1 eV and 6.1 at 7.9 eV.", "Light of 589 nm lies above the direct gap, so the index there is the real part of a complex one, which we haven't tested and which can change fast with the wavelength. The mean index doesn't rise from 656 nm to 486, where it is 2.66 and 2.37, so it has no Abbe number.", "Sunlight (AM1.5G) offers 32.6 mA/cm² above the band gap of 1.41 eV, of which a film 500 nm thick on a mirror, with no reflection at its front, absorbs 23.8 by direct transitions. With only the radiative loss of a perfect absorber with that gap, a film's efficiency would be 24.1%. That is as uncertain as the absorption near the edge.", "The shift exceeds the gap that it corrects, so the strength of the absorption near the edge is uncertain. Where that absorption is strong, the index is uncertain too, even at long wavelengths. In a magnet one shift for all transitions is crude, and those within an ion's own shell, which colour many such crystals, are missing. With Pu, spin–orbit coupling could lower the edge by anything from almost nothing to about 1.2 eV, and no value from this spectrum is corrected for that. If p, d or f levels of Pu form a band edge, spin–orbit coupling mixes them, which can brighten a weak or forbidden transition, though not one that parity forbids, and can shrink the spread between polarisations. r²SCAN+rVV10 misplaces the f levels of Pu, so the transitions from or to them are unreliable.", "The remaining notes are on the crystal's structure and ground state.", "The ground state's moments on plutonium are the spins alone, without the orbital moments that spin–orbit coupling brings. The real moments on plutonium, and their order, may be quite different, or they may vanish.", "The magnetic order is undecided, since the lowest states are too close to rank with confidence.", "The magnetic order is in doubt, since the runs that ranked the orders may have filled the orbitals differently."]}, "run_times": {"this_property": ["HSE06 single point with band energies (18 atoms, 25 k-points, bands at 7 k-points, spin-polarised): 22 min on 16 vCPUs (AMD EPYC).", "PBEsol+U single point, 2 runs (18 atoms, 12 k-points, spin-polarised): 15 to 44 s each on 4 vCPUs (AMD EPYC).", "PBEsol+U search for the lowest filling of the orbitals (18 atoms, 12 k-points, spin-polarised, light settings): 3.5 min on 4 vCPUs (AMD EPYC).", "HSE06 single point with band energies, with its SCF unconverged, 2 runs (18 atoms, 25 k-points, bands at 7 k-points, spin-polarised): 1.8 to 4.1 min each on 32 vCPUs.", "r²SCAN+rVV10 single point with independent-particle optics, 2 runs (18 atoms, 108 k-points, spin-polarised): 2.1 min (1 k-point for the optics, 52 empty bands) and 23 min (111 empty bands, k·p interpolation between the k-points) on 16 vCPUs (AMD EPYC).", "Together these used 16 vCPU-hours."]}}